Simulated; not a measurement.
{"formula": "CdGa2S4", "space_group": "I-4", "property": "the band gap as a Kohn–Sham gap plus an explicit derivative discontinuity", "method": {"name": "the GLLB-SC potential, starting from the crystal as relaxed in r²SCAN", "program": "GPAW 26.7.0", "run_in": "GLLB-SC", "in_general": "Kuisma and colleagues' potential (2010) models exact exchange, and jumps when an electron is added. It runs self-consistently on the ground state's structure, in any antiferromagnetic order, without spin–orbit coupling. Against measured gaps (Tran and Blaha's list, 2017), at measured cells, ours err by 0.35 eV without bias for 29 common s–p semiconductors. They average 0.8 eV too high for 19 wide-gap insulators, and 0.9 too low for four copper(I) compounds. GPAW gives the levels and the discontinuity, and our own scripts find the band edges. Any check in JDFTx uses pseudopotentials from an atomic solver of our own, since it can't read GPAW's files."}, "values": {"band_gap_in_GLLB-SC_in_eV": 3.81, "excess_of_the_least_direct_gap_over_the_band_gap_in_GLLB-SC_in_eV": 0}, "structure": {"cell": {"a": 5.6, "c": 10.198}, "sites": [["Cd", "2a", 0, 0, 0], ["Ga", "2b", 0, 0, 0.5], ["Ga", "2c", 0, 0.5, 0.25], ["S", "8g", 0.2332, 0.2271, 0.6354]], "relaxed_in": "r²SCAN", "starting_structure": "a measured one from the Crystallography Open Database"}, "notes_on_the_results": {"notes": ["Band gap in GLLB-SC, by GPAW, on the structure that r²SCAN gave: 3.81 eV, direct, at Γ.", "The Kohn–Sham levels lie 2.70 eV apart, and the derivative discontinuity raises the empty ones by 1.11 eV.", "Band gap in r²SCAN itself, by our DFT code in the ground state: 2.73 eV, direct, at Γ."]}, "run_times": {"this_calculation": ["GPAW, GLLB-SC ground state and band-edge search (7 atoms, 4×4×4 k-mesh): 50 s on 16 vCPUs (AMD EPYC)."]}}